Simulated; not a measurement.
{"formula": "ScAu2", "space_group": "I4/mmm", "property": "relaxed structure and ground state", "method": {"name": "revPBE", "program": "dft", "in_general": "The crystal is relaxed with density functional theory in a plane-wave PAW code, using revPBE, a GGA functional, with spin. DFT starts from a learned potential's guess (PET-MAD or PET-OMat) where that lies near the starting structure, and from the starting structure too where the guess goes far. A few collinear magnetic orders are tried wherever a moment survives, and the relaxation keeps the starting symmetry unless such an order lowers it. All this is at 0 K, for perfectly ordered crystals, without zero-point energy, spin–orbit coupling, a Hubbard U or long-range dispersion forces."}, "structure": {"cell": {"a": 3.594, "c": 8.876}, "sites": [["Sc", "2a", 0, 0, 0], ["Au", "4e", 0, 0, 0.3372]], "relaxed_in": "revPBE", "starting_structure": "a calculated one from the Materials Project", "before_relaxation": {"space_group": "I4/mmm", "cell": {"a": 3.544, "c": 8.777}, "sites": [["Sc", "2a", 0, 0, 0], ["Au", "4e", 0, 0, 0.3369]]}}, "values": {"volume_Å3_per_atom": 19.11, "density_g_per_cm3": 12.71, "formation_energy_eV_per_atom": -0.813, "band_gap_eV": 0.0, "magnetic_order": "none"}, "notes_on_the_results": {"notes": ["Relaxed ScAu₂: space group I4/mmm, 3 atoms in the primitive cell, 19.11 Å³ per atom, 12.71 g/cm³", "Neighbours: Sc has 10 Au (8 at 2.92 and 2 at 2.99 Å) and 4 Sc at 3.59 Å. Au has 5 Au (1 at 2.89 and 4 at 2.98 Å) and 5 Sc (4 at 2.92 and 1 at 2.99 Å).", "Formation energy: −0.813 eV per atom, from hcp Sc (space group P6_3/mmc, ferromagnetic in revPBE, unlike the real metal) and fcc Au (space group Fm-3m).", "Magnetism: no moments. No lower state came from starting with parallel spins.", "Band gap (revPBE): none, so it is a metal. The density of states at the Fermi level, averaged over about 0.1 eV, is 0.37 per eV per atom."]}, "run_times": {"this_calculation": ["revPBE single point, 4 runs (3 atoms): from 3 s (576 k-points, light settings) to 5 s (200 k-points, spin-polarised) on 4 vCPUs (AMD EPYC), summing to 16 s.", "revPBE relaxation, 2 runs (3 atoms, 6 steps): 5 s (864 k-points) and 13 s (4,000 k-points) on 4 vCPUs (AMD EPYC).", "revPBE single point with band energies (3 atoms, 864 k-points, bands at 336 k-points): 6 s on 4 vCPUs (AMD EPYC).", "Together these used 2.7 vCPU-minutes."]}}